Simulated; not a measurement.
{"property": "migration barrier of a dopant or an impurity", "host": "ZrN", "host_structure": "rock-salt", "guest": "O", "defect": "interstitial O", "definition": "The highest point of the lowest path that was found on which the guest can travel without end in at least one direction, counted from the defect's lowest form (a form is a relaxed local minimum). As for diffusion in equilibrium, the path needn't pass through that form, though a guest that starts there has to get out of it first. The guest may take a host atom's site while that atom stays beside it (within 3.3 Å for the lowest form, unless the path has a lower one, and about 4.7 Å on the way). It leaves out the energy to form the defect, and any trapping at others.", "method": "Plane-wave PAW DFT in our DFT code, on the host's r²SCAN lattice, with the supercell fixed and all atoms free. Forms were relaxed from many starts and joined by climbing-image elastic bands, in r²SCAN at 420 eV, in 128 sites with 2×2×2 k-points. In all it took 35 relaxations and 40 bands in r²SCAN. r²SCAN's barrier is from single points on the deciding structures, at 520 eV with 4×4×4 k-points. It has no spin polarisation. There is no zero-point, thermal, spin–orbit or added dispersion term.", "known_errors": "r²SCAN missed 13 measured barriers of H, C, N and O in elemental metals by 0.18 eV on average (at worst 0.60 too high). No compound was checked. The search can miss a lower form or path. A second one, with other random starts and twice the effort, moved 3 of 97 barriers by over 0.1 eV. VASP, on the same structures, came within 0.02 eV of 18 r²SCAN barriers of closed-shell defects in hosts with a gap, on average, and 0.11 at worst.", "migration_barrier_eV": {"r2SCAN": 2.37}, "r2SCAN_barrier_is_for_travel": "in all three dimensions", "directions": {"about": "These are r²SCAN's as relaxed, and those by extent count from form A. Directions and planes are in the conventional cell, and stand for their equivalents, which together may span more dimensions than one path does. All but the lowest had a lighter search, and so are upper bounds.", "r2SCAN_barriers_by_extent_of_travel_eV": {"in all three dimensions": 2.45}}, "path": {"about": "Structures and energies here are r²SCAN's as relaxed, before the final single points, and energies count from form A. A letter stands for all of a form's copies by symmetry, and a hop may be taken either way. Up to five of the lowest forms are listed, with those on the path. Other atoms than those named may lie well off their sites.", "forms": {"A": {"r2SCAN_energy_eV": 0.0, "is": "O between the sites. Nearest to the guest are 4 Zr at 2.02 to 2.03 Å and 4 N at 2.28 to 2.29 Å."}, "B": {"r2SCAN_energy_eV": 1.07, "is": "O 0.5 Å from a site of N, with a displaced N atom 2.3 Å from it. Nearest to the guest are 3 Zr at 2.15 to 2.16 Å, 1 N at 2.34 Å and 3 Zr at 2.67 Å."}, "C": {"r2SCAN_energy_eV": 2.39, "is": "O on a site of N, with a displaced N atom 2.5 Å from it. Nearest to the guest are 6 Zr at 2.31 to 2.50 Å and 1 N at 2.54 Å."}, "D": {"r2SCAN_energy_eV": 2.56, "is": "O on a site of N, with a displaced N atom 2.9 Å from it. Nearest to the guest are 6 Zr at 2.34 to 2.42 Å and 1 N at 2.91 Å."}, "E": {"r2SCAN_energy_eV": 2.69, "is": "O 1.0 Å from a site of N. Nearest to the guest are 1 N at 1.45 Å and 3 Zr at 2.09 to 2.10 Å."}}, "hops": [{"hop": 1, "between": ["A", "A"], "largest_moves": "O by 2.3 Å", "r2SCAN_energies_along_it_eV": [0.0, 0.36, 1.36, 2.29, 2.45, 2.29, 1.12, 0.26, 0.0], "is_the_highest": true}], "a_sequence_of_hops_that_repeats": [1], "at_the_highest_saddle": "Nearest to the guest are 2 Zr at 1.96 Å, 1 N at 2.09 Å, 2 Zr at 2.31 to 2.32 Å and 1 N at 2.38 Å."}, "r2SCAN_as_relaxed_by_sites_in_the_supercell_eV": {"128": 2.45}, "structures": {"about": "The cells are the host's r²SCAN ones. The atoms are those within 4.5 Å of the guest, in Å from it, as r²SCAN relaxed them. The saddle needn't lie beside the lowest form.", "space_group": "Fm-3m (225)", "conventional_cell_ang": [[4.586, 0.0, 0.0], [0.0, 4.586, 0.0], [0.0, 0.0, 4.586]], "supercell_ang": [[0.0, 9.172, 9.172], [9.172, 0.0, 9.172], [9.172, 9.172, 0.0]], "lowest_form": ["O 0.00 0.00 0.00", "Zr 1.17 -1.17 -1.17", "Zr -1.17 1.17 -1.17", "Zr -1.17 -1.17 1.17", "Zr 1.17 1.17 1.17", "N 1.32 -1.32 1.32", "N -1.32 1.32 1.32", "N 1.32 1.32 -1.32", "N -1.32 -1.32 -1.32", "N 1.15 3.42 1.15", "N 1.15 1.15 3.42", "N 3.42 1.15 1.15", "N -1.15 3.42 -1.15", "N -1.15 -1.15 3.42", "N 3.42 -1.15 -1.15", "N -1.15 1.15 -3.42", "N -3.42 1.15 -1.15", "N 1.15 -1.15 -3.42", "N 1.15 -3.42 -1.15", "N -1.15 -3.42 1.15", "N -3.42 -1.15 1.15", "Zr -1.15 -1.15 -3.47", "Zr 1.15 3.47 -1.16", "Zr -3.47 -1.15 -1.15", "Zr -1.16 3.47 1.15", "Zr 3.47 -1.16 1.15", "Zr -1.15 -3.47 -1.15", "Zr 3.47 1.15 -1.16", "Zr 1.15 -1.16 3.47", "Zr -1.16 1.15 3.47", "Zr 1.15 1.15 -3.47", "Zr -3.47 1.15 1.15", "Zr 1.15 -3.47 1.15"], "highest_saddle": ["O 0.00 0.00 0.00", "Zr 0.00 1.75 0.89", "Zr -0.01 -0.89 -1.75", "N -0.01 -1.48 1.48", "Zr 2.02 -0.80 0.80", "Zr -2.03 -0.80 0.80", "N 0.00 1.68 -1.68", "N 2.28 -0.78 -1.51", "N 2.28 1.51 0.78", "N -2.29 1.51 0.78", "N -2.28 -0.78 -1.51", "Zr 2.26 1.52 -1.52", "Zr -2.27 1.52 -1.52", "Zr -0.01 -0.73 3.29", "Zr 0.00 -3.29 0.73", "N 0.00 -3.13 -1.54", "N 0.00 1.54 3.13", "N 2.29 -3.11 0.80", "N 2.29 -0.80 3.11", "N -2.30 -0.80 3.11", "N -2.30 -3.11 0.80", "N 0.00 3.90 0.78", "N 0.00 -0.78 -3.90", "Zr 2.27 -3.08 -1.50", "Zr 2.27 1.50 3.08", "Zr -2.28 1.50 3.08", "Zr -2.28 -3.08 -1.50", "Zr 0.00 3.85 -1.52", "Zr 0.00 1.52 -3.85"]}, "warnings_in_any_run_including_those_set_aside": {"cutoff_below_recommended": "The cutoff of 420 eV is below the recommended 500 eV.", "neb_end_point": "The first end point is at least 0.969 eV higher than another geometry on the same side of the energy maximum, so the barrier from this end point is underestimated."}, "run_times": ["a stretch of the search, which is many r²SCAN relaxations and elastic bands, in our DFT code, 5 runs (129 atoms): 3,149 to 6,946 s each on 16 vCPUs (AMD EPYC).", "r²SCAN single point, at the higher cutoff and on the finer mesh, in our DFT code, 2 runs (129 atoms): 400 to 425 s each on 16 vCPUs (AMD EPYC)."]}